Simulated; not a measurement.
{"formula": "Ba2PuO2(AsO4)2", "space_group": "C2/m", "property": "band gap", "method": {"name": "HSE06, without phonons or spin–orbit coupling", "program": "dft", "known_error": "We have no test on such magnets, and in our tests on four magnetic dioxides of actinides HSE06 missed the measured gap by 0.3 eV on average."}, "notes": ["The least direct gap is taken within one spin.", "Spin–orbit coupling, which is left out, splits a partly filled f shell, and may change this gap markedly.", "Coordinates of k are in the reciprocal axes of the conventional cell.", "The remaining notes are on the crystal's structure and ground state.", "A partly filled 5f shell has several states in r²SCAN, and a calculation can end in one that is up to 0.1 eV per atom above the lowest, with another gap and another ranking of the magnetic orders.", "r²SCAN puts the filled 5f levels of plutonium too high and the empty ones too low, so the real gap may be much wider than r²SCAN's, as it was by 1.5 to 2 eV in our tests of three dioxides.", "r²SCAN can choose the wrong magnetic order, or give one to a crystal that really has none."], "caution": "The crystal's structure or ground state is in some doubt; see the notes after the results.", "structure": {"cell": {"a": 12.698, "b": 5.694, "c": 7.124, "beta": 103.98}, "sites": [["Ba", "4i", 0.3366, 0, 0.2892], ["Pu", "2a", 0, 0, 0], ["As", "4i", 0.3502, 0, 0.7757], ["O", "4i", 0.0103, 0, 0.7597], ["O", "4i", 0.2296, 0, 0.6168], ["O", "4i", 0.4519, 0, 0.6659], ["O", "8j", 0.1408, 0.2654, 0.0697]], "relaxed_in": "r²SCAN", "starting_structure": "a guess, made by putting other elements into another crystal's structure, and relaxing or resizing it with learned potentials"}, "values": {"band_gap_eV": 3.45, "gap_type": "indirect", "valence_top_at": "Γ", "conduction_bottom_at": "zone-boundary point k = (0.5, 0.5, −0.5)", "least_direct_gap_eV": 3.48, "least_direct_gap_at": "zone-boundary point k = (0.5, 0.5, −0.5)", "band_gap_with_spin_orbit_eV": null}, "ground_state": {"method": "r²SCAN", "program": "dft", "energy_above_hull_meV_per_atom": 0, "band_gap_eV": 1.7, "band_gap_with_spin_orbit_eV": 1.5, "magnetic_order": "ferromagnetic", "kind_of_order_is_decided_in_this_method": false}, "notes_on_the_results": {"notes": ["Both edges belong to the majority spin.", "HSE06 with spin–orbit coupling isn't set up here for magnets. The change that the coupling makes in r²SCAN would leave a gap of 3.25 eV, but what it does to this partly filled shell there needn't hold in HSE06.", "The remaining notes are on the crystal's structure and ground state.", "The ground state's moments on plutonium are the spins alone, without the orbital moments that spin–orbit coupling brings. The real moments on plutonium, and their order, may be quite different, or they may vanish.", "The magnetic order is undecided, since the lowest states are too close to rank with confidence."]}, "run_times": {"this_property": ["HSE06 single point with band energies, 2 runs (15 atoms, 30 k-points, bands at 6 k-points, spin-polarised): 3.9 to 5.3 min each on 16 vCPUs (AMD EPYC).", "PBEsol+U single point, 3 runs (15 atoms, 15 k-points, spin-polarised): 14 to 54 s each on 4 vCPUs (AMD EPYC), summing to 92 s.", "PBEsol+U search for the lowest filling of the orbitals (15 atoms, 15 k-points, spin-polarised, light settings): 65 s on 4 vCPUs (AMD EPYC).", "Together these used 2.6 vCPU-hours."]}}